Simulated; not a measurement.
{"material": "amorphous Ge₃₅Sb₃₂S₃₃", "nominal_atomic_percent": {"Ge": 35.0, "S": 33.0, "Sb": 32.0}, "how_its_cells_were_made": "A learned potential (a NEP) cooled 6 melts of about 100 atoms (starting temperature 1200 K) at 0.7 K/ps, under 0.3 GPa, and another, PET-MAD, annealed them. VASP, in r²SCAN+rVV10 without spin, then relaxed each glass's atoms and volume at 0 K. The melts were cooled under a load, which was chosen to bring six trial glasses near their measured densities. So fast a quench leaves more disorder than a real glass has, and the composition may really crystallise or unmix.", "cell": "Number 4 of 6. One cell's values scatter about the glass's.", "atoms_in_the_cell": {"Ge": 35, "S": 33, "Sb": 32}, "structure": {"method": "A learned potential's quench, last relaxed in r²SCAN+rVV10 by our DFT code.", "cubic_cell_side_angstrom": 13.883, "positions_angstrom": {"Ge": [[2.17, 10.69, 2.54], [5.55, 11.95, 3.9], [0.41, 7.55, 1.25], [8.09, 12.22, 11.31], [2.37, 4.82, 5.22], [10.49, 4.97, 7.65], [0.97, 0.14, 4.39], [8.43, 7.0, 1.72], [9.95, 11.11, 8.45], [1.06, 8.48, 3.38], [11.68, 12.22, 5.32], [2.85, 6.94, 4.07], [6.13, 6.65, 12.58], [12.64, 4.57, 6.59], [12.62, 13.62, 3.43], [0.94, 11.63, 8.52], [11.95, 6.46, 12.72], [13.26, 8.14, 5.14], [7.72, 2.25, 8.33], [5.92, 8.96, 1.27], [11.02, 3.36, 9.45], [8.11, 1.92, 11.66], [13.82, 3.48, 11.64], [3.46, 13.15, 10.11], [9.66, 0.22, 10.88], [1.13, 3.9, 1.85], [9.68, 1.63, 4.77], [6.63, 11.3, 0.49], [3.42, 4.02, 1.07], [2.96, 0.63, 2.98], [7.72, 4.16, 3.6], [11.07, 4.97, 3.05], [2.54, 6.23, 11.91], [6.17, 13.06, 12.67], [2.58, 7.43, 0.17]], "S": [[1.24, 13.03, 10.32], [8.79, 11.34, 13.37], [0.08, 2.01, 1.21], [7.8, 4.87, 1.46], [9.37, 5.06, 4.73], [4.47, 11.27, 9.44], [5.53, 8.68, 11.69], [6.78, 1.16, 6.6], [4.42, 13.74, 4.57], [5.94, 5.16, 4.53], [10.59, 7.13, 2.15], [13.0, 12.21, 1.67], [7.91, 7.87, 13.58], [11.07, 1.26, 2.78], [8.01, 10.66, 9.75], [13.01, 2.37, 9.85], [6.47, 11.17, 5.77], [4.29, 2.39, 2.38], [13.48, 5.42, 1.28], [7.75, 1.98, 3.43], [9.47, 13.03, 4.98], [12.48, 2.41, 5.92], [1.06, 3.44, 4.01], [2.82, 12.95, 1.37], [7.39, 8.43, 3.04], [4.4, 10.16, 3.17], [1.33, 11.75, 4.53], [1.89, 2.37, 11.77], [6.44, 1.85, 10.16], [3.69, 0.34, 8.15], [4.12, 13.85, 12.11], [6.98, 12.63, 2.35], [12.72, 5.93, 4.64]], "Sb": [[3.42, 11.87, 7.24], [11.04, 9.63, 4.71], [7.98, 5.94, 10.49], [10.09, 1.06, 8.43], [4.52, 4.58, 8.38], [9.67, 13.49, 0.92], [3.77, 3.86, 12.23], [3.48, 8.55, 6.13], [3.01, 10.0, 13.72], [0.05, 9.51, 9.99], [7.62, 4.91, 7.78], [9.7, 4.04, 11.71], [4.6, 3.44, 5.67], [11.58, 0.17, 12.69], [11.29, 10.5, 10.71], [0.97, 7.84, 7.34], [0.56, 13.25, 13.81], [0.06, 6.01, 10.92], [9.42, 8.86, 6.98], [5.11, 7.34, 8.11], [11.44, 7.36, 8.31], [12.28, 8.87, 0.12], [12.73, 13.1, 7.68], [10.35, 7.73, 10.87], [0.4, 10.52, 12.69], [7.24, 1.23, 0.16], [1.29, 4.97, 7.68], [0.64, 1.32, 6.81], [12.07, 2.91, 13.66], [4.38, 6.4, 1.91], [3.49, 8.22, 10.39], [7.92, 12.85, 7.0]]}}, "density": {"method": "The volume that VASP's r²SCAN+rVV10 gave after the learned potential's quench.", "known_error": "It was about 4% under the measured density in 32 chalcogenide glasses and films.", "g_per_cm3": 4.65}, "thermal_conductivity": {"method": "Calculated by the harmonic theory of Allen and Feldman, in r²SCAN+rVV10 without spin, by our plane-wave PAW DFT code. That relaxed the cell's atoms again at its volume, to 0.003 eV/Å, and found its force constants by perturbation theory, at 300 eV and Γ. They were interpolated to 4×4×4 wavevectors. The long-ranged forces of the Born charges are left out in this cell, and the levels there are smeared by 0.05 eV. A mode's diffusivity sums its couplings to the others by the heat flux, and we gave that sum's delta function a Gaussian's standard deviation of 0.48 meV, which is four spacings of the lower half of the modes. The modes have Bose–Einstein statistics, and the structure is frozen at every temperature. Anharmonicity, the long free paths of sound waves, any electrons' heat and a film's interfaces are left out.", "known_error": "It usually reads low, and it failed its check on changes. For about 35 chalcogenide glasses and films at room temperature, it gave a median of about 0.75 of the measured value, and 0.6 to 1.15 for eight in ten. Most bulk selenides read about 0.7, as did Ge₂Sb₂Te₅, the best-measured film, while one laboratory's films and two Te-rich glasses mostly read high. It followed the changes among bulk Ge–Ga–Se glasses, but among like tellurides it did worse than assuming none. Other temperatures are unchecked, and many such glasses soften or crystallise below 600 K.", "at_300_k_w_per_m_k": 0.173, "along_x_y_and_z_at_300_k_w_per_m_k": [0.179, 0.165, 0.176], "by_temperature_w_per_m_k": {"100 K": 0.153, "150 K": 0.165, "200 K": 0.17, "250 K": 0.172, "300 K": 0.173, "400 K": 0.175, "500 K": 0.176, "600 K": 0.176}, "notes_on_the_results": {"cautions": ["Its response to a field was very uneven, or off by over 10% by the program's estimate, so it was run again without the field."]}}, "run_times": ["r²SCAN+rVV10 relaxation, perturbation theory with a field and Allen–Feldman sums in our DFT code (100 atoms): 860 s on 16 vCPUs (AMD EPYC).", "r²SCAN+rVV10 relaxation, perturbation theory and Allen–Feldman sums in our DFT code (100 atoms): 631 s on 16 vCPUs (AMD EPYC)."]}